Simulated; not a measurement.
{"step": "Ru(C6H6)(tmm)* + O* → Ru(C6H6)* + CH2C(CH2)CH2O*", "abbreviations": {"tmm": "trimethylenemethane, C4H6", "C6H6": "benzene, C6H6"}, "face": "Ru(0001)", "about": "Part of a network of reactions for the thermal atomic layer deposition of Ru on itself. The slab was cut from the crystal at rev-vdW-DF2's lattice (a = 2.711, c = 4.276 Å), and is 6.4 Å thick, with its lowest 50% of atoms held. In rev-vdW-DF2's tests of this slab with Cl, CO and an adatom, a finer k-mesh than the energies' moved an energy of adsorption by up to 0.01 eV (0.5%), a wider cell (where the site was the same) by 0.01 eV (0.6%), and more held layers by 0.07 eV (3.3%), where the percentages are of those energies' mean size.", "method": "Plane-wave PAW DFT in our DFT code. rev-vdW-DF2 made the structures and vibrations, from starts that learned potentials proposed, and r²SCAN+rVV10, optB88-vdW and RPBE are single points on those structures. optB88-vdW is close kin to rev-vdW-DF2, so their agreement shows little, and RPBE has no dispersion, so it binds large fragments too weakly. A star marks what is adsorbed. Each fragment is alone in its cell on a clean face, where a film that grows is crowded and rough. Energies are electronic, with no zero-point energy unless they say so. The slab is Ru100, with its lowest 50 atoms held, in a cell of 1.59 nm² by 27.5 Å, with a dipole correction. Its k-mesh is 2×2 shifted for structures and 3×3 shifted for energies, which are extrapolated from a Gaussian smearing of 0.2 eV. Each energy had a search for lower electronic states. rev-vdW-DF2's also tested for a magnet, and the other methods have spin only where it found one. Wavenumbers are with the slab held still, so by the reduced mass the stretch of a bond to one of its atoms is too low, by up to about half where that atom is much the lighter. Reactants and products are each at their lowest found, and apart, from runs that aren't among those timed here. For a metal complex that any cycle doses, a whole silane, H2, O2, O3 and N2O, that is only among the forms in which it lands from the gas. Atoms count as bonded within 1.22 times the sum of their covalent radii plus 0.1 Å, and hollows of different stacking aren't told apart.", "search": "The learned potential PET-MAD began 64 scans, and refined the lowest. Another learned potential climbed from 32 copies of the lowest tops. DFT tried 2 of the lowest paths, and a lower one may exist. Moves between sites and conformers are taken to be faster than the step. One calculator jumped between all these structures, which is the likely cause of any warning on its trajectory's energy.", "known_errors": ["Against 15 barriers of small molecules on Ru, Rh, Ir and NiAl, derived from measurements (three are those of functionals that match molecular beams, one of them RPBE), the mean absolute error was 0.41 eV (46% of the mean size) in rev-vdW-DF2, 0.50 (55%) in r²SCAN+rVV10, 0.35 (39%) in optB88-vdW and 0.16 (18%) in RPBE. On average rev-vdW-DF2 put the 7 from the gas 0.56 eV (77%) too low, the 5 splittings on the surface 0.29 eV (31%) too low and the 3 recombinations 0.28 eV (22%) too high. In rev-vdW-DF2, 29 differences between them of over 0.2 eV (0.87 on average) were 58% off, and 86% had the right sign. So rev-vdW-DF2 missed our pass mark (0.2 eV and 25%, with differences under 50% off and 85% right in sign). RPBE met it. Trends between faces are barely tested. No measured case had a halogen, a precursor or a large ligand, or was on Mo or a silicide.", "In all 26 whole reactions that were checked against tabulated enthalpies (of metal halides, carbonyls and RuO₄), all four methods put the way from the gaseous precursor to the film too far uphill, by a mean 1.6 to 1.9 eV a molecule (47% to 57% of the mean size). Their spread doesn't show this error, and how it's shared among the steps is unknown.", "A random 162 steps were searched again on PET-MAD alone, about three times as hard and from another seed. In rev-vdW-DF2 its top was over 0.1 eV lower (about 14% of a typical barrier) in 24, and that much higher in 11. Only 10 of the lower ones were converged saddles that lead to the products, and those were at most 0.5 eV lower.", "As a test of the program alone, VASP made r²SCAN+rVV10 single points on the same structures for 1099 steps of smaller fragments without spin. Its barriers differed from our DFT code's by a mean 0.004 eV (0.6% of their mean size), and by at most 0.03."], "outcome": "On the lowest proposed path DFT couldn't converge this step's saddle, so the barrier is only an estimate, which may be too high or too low. The top is no stationary point: DFT relaxed it with its reacting coordinates held where PET-MAD's path was highest, and with springs on any other bond within the adsorbate that was about to part. ", "reaction_energy_eV": {"rev-vdW-DF2": -1.55, "r²SCAN+rVV10": -1.64, "optB88-vdW": -1.51, "RPBE": -1.25, "range": "0.39 eV, 26% of their mean size (0.13 eV without RPBE)", "signs": "agree"}, "in_rev-vdW-DF2": {"apart": {"Ru(C6H6)(tmm)*": "C to 1 Ru (×3)", "O*": "O to 3 Ru", "Ru(C6H6)*": "Ru to 3 Ru", "CH2C(CH2)CH2O*": "C to 3 Ru (×2); C to 1 Ru; O to 2 Ru"}, "at_the_top": {"bonds_to_the_slab_Å": {"C2–Ru(s)": [2.23], "C6–Ru(s)": [2.18], "C9–Ru(s)": [2.19], "O24–Ru(s)": [1.95, 2.02, 2.06]}, "own_bonds_Å": {"Ru1–C2": 2.26, "Ru1–C5": 2.19, "C2–C5": 1.47, "C5–C6": 1.47, "Ru1–C9": 2.23, "C5–C9": 1.48, "Ru1–C12": 2.25, "Ru1–C14": 2.23, "C12–C14": 1.42, "Ru1–C16": 2.19, "C14–C16": 1.43, "Ru1–C18": 2.2, "C16–C18": 1.42, "Ru1–C20": 2.19, "C18–C20": 1.42, "Ru1–C22": 2.2, "C12–C22": 1.42, "C20–C22": 1.43}, "bader_charge_e": -0.95, "bader_charges_e": {"Ru1": 0.64, "C2": -0.28, "C5": -0.11, "C6": -0.15, "C9": -0.29, "C12": -0.07, "C14": -0.07, "C16": -0.08, "C18": -0.06, "C20": -0.07, "C22": -0.08, "O24": -0.88}, "work_function_eV": {"clean": 5.29, "with_it": 3.84}, "d_band_centre_of_the_bonded_atoms_when_clean_eV": -1.46, "largest_move_of_a_slab_atom_Å": 0.11, "wavenumbers_cm-1": "24 36 41 70 81 86 100 161 223 284 318 325 330 344 368 373 377 383 403 414 433 478 482 575 587 597 609 654 660 758 787 804 840 844 869 898 913 923 929 934 968 976 980 983 990 1001 1124 1130 1134 1226 1241 1309 1314 1342 1374 1404 1417 1425 1475 1483 2655 2667 2950 3015 3024 3053 3085 3090 3095 3102 3103 3113"}}, "notes": ["Ru(C6H6)(tmm)* is taken as it lands from the gas, with no full bond from its Ru to the slab. A form with one may be much lower, and may be the one in which it lands on another face.", "Whatever has over nine atoms other than H is in a wider cell than the rest. Each energy is taken against its own cell's clean slab."], "run_times": ["a search for a fragment's poses with the learned potential PET-MAD (123 atoms): 1,322 s on 16 vCPUs (AMD EPYC).", "a search for a step's saddles with the learned potential PET-MAD (124 atoms): 8,745 s on 16 vCPUs (AMD EPYC).", "rev-vdW-DF2 search for a saddle and its ends in our DFT code, with the learned potential PET-MAD choosing the steps (124 atoms): 29,587 s on 16 vCPUs (AMD EPYC).", "rev-vdW-DF2 relaxation of a slab in our DFT code (100 atoms): 82 s on 16 vCPUs (AMD EPYC).", "rev-vdW-DF2 single point on a slab in our DFT code, with a search for lower electronic states, 2 runs (100 atoms): 43 to 1,062 s each on 16 vCPUs (AMD EPYC).", "r²SCAN+rVV10 single point on a slab in our DFT code, with a search for lower electronic states, 2 runs (100 to 124 atoms): 330 to 490 s each on 16 vCPUs (AMD EPYC).", "optB88-vdW single point on a slab in our DFT code, with a search for lower electronic states, 2 runs (100 to 124 atoms): 94 to 133 s each on 16 vCPUs (AMD EPYC).", "RPBE single point on a slab in our DFT code, with a search for lower electronic states, 2 runs (100 to 124 atoms): 73 to 218 s each on 16 vCPUs (AMD EPYC, Intel Xeon).", "searches for saddles and their ends with a learned potential, and not DFT (124 atoms): 32 s on one shared H100.", "rev-vdW-DF2 single point on a slab in our DFT code, with a search for lower electronic states (124 atoms): 1,558 s on 32 vCPUs (Intel Xeon).", "a run of our DFT code that needed more memory, 4 runs (124 atoms): 1,151 to 4,288 s each on 16 vCPUs (AMD EPYC, Intel Xeon).", "rev-vdW-DF2 force constants of an adsorbate by finite differences in our DFT code, 4 runs (124 atoms): 1,705 to 5,188 s each on 32 vCPUs (Intel Xeon)."]}